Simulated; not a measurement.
{"formula": "PtSn", "space_group": "P6_3/mmc", "property": "surface energy and work function", "of": {"face": "(0 0 0 1)", "termination": "half a plane of Pt, with Sn at 1.37 Å beneath it as cut"}, "method": {"name": "r²SCAN on a slab", "program": "dft", "known_error": "In our r²SCAN tests, work functions were 0.2 eV too low on average and up to 0.7 (37 faces of 16 crystals), and five elements' mean surface energies within 21% of measurement; compounds' are untested."}, "notes": ["The surface stress is rough: in our test on one face of a metal, it went from 0.8 to 1.9 N/m with the mesh and the thickness.", "The cut leaves half of one plane on each side, and a face that ends in a whole plane can have very different values.", "The cut breaks 20.2 Pt–Sn (2.75 Å) and 6.7 Pt–Pt (2.74 Å) bonds per nm², for the two new faces together.", "The slab is bare and stoichiometric. A learned potential (PET-OMat) chose its cut and starting positions, from which r²SCAN relaxed it. A reconstruction may have been missed, and no other thickness was tried.", "The values leave out spin–orbit coupling."], "values": {"surface_energy_J_per_m2": 1.73, "work_function_eV": 4.26, "tensile_surface_stress_averaged_over_directions_N_per_m": 1.6, "outer_atoms_move_out_from_slab_middle_A": {"Pt": -0.19}}, "structure": {"cell": {"a": 4.138, "c": 5.475}, "sites": [["Pt", "2a", 0, 0, 0], ["Sn", "2c", "1/3", "2/3", 0.25]], "relaxed_in": "r²SCAN", "starting_structure": "a measured one from the Crystallography Open Database", "slab": {"atoms": 24, "thickness_A": 16.4, "surface_cell": {"a": 4.14, "b": 7.17, "gamma": 90.0}}}, "ground_state": {"method": "r²SCAN", "program": "dft", "energy_above_hull_meV_per_atom": 0, "magnetic_order": "none"}, "notes_on_the_results": {"notes": ["Another cut of this face gives 1.74 J/m², as the mean of its two sides.", "Another cut of this face gives 1.65 J/m²."]}, "run_times": {"this_property": ["The learned potential PET-OMat, first guess at the structure, which DFT may not use (4 atoms): 8 s on 4 vCPUs (AMD EPYC).", "The learned potential PET-OMat, screening and relaxations of candidate slabs, 3 runs (at most 112 atoms): from 23 s (1 face) to 2.1 min (13 faces) on 16 vCPUs (AMD EPYC), summing to 3.1 min.", "r²SCAN relaxation in a fixed cell, 6 runs (cell with vacuum): from 40 s (16 atoms, 63 k-points, 5 steps) to 5.9 min (40 atoms, 30 k-points, 5 steps) on 16 vCPUs, summing to 18 min.", "r²SCAN single point, 7 runs: from 16 s (8 atoms, 1,344 k-points) to 2.1 min (40 atoms, 56 k-points, cell with vacuum) on 16 vCPUs, summing to 7.3 min.", "r²SCAN single point, 4 runs: from 8 s (4 atoms, 2,352 k-points) to 63 s (4 atoms, 2,464 k-points) on 4 vCPUs (AMD EPYC), summing to 2.4 min.", "Together these used 7.9 vCPU-hours.", "These runs were for 6 cuts of its faces together."]}}